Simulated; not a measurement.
{"formula": "Ba3Sc2S6", "space_group": "I4/mmm", "property": "lattice thermal conductivity", "of": {"temperature_K": 300}, "method": {"name": "the phonons' Boltzmann equation with three-phonon, four-phonon and isotope scattering, and wave-like tunnelling between branches, on forces from r²SCAN+rVV10", "program": "The DFT code, phono3py 4.13 and FourPhonon 1.3, with our own scripts for the force constants", "known_error": "In our test of r²SCAN near 300 K on 7 crystals with such strongly damped phonons, it was typically a factor of 1.4 from the measured value, and mostly too low."}, "notes": ["The crystal is taken as perfectly ordered, and any mixing of its elements on one kind of site, as in a solid solution, would usually lower the conductivity, and greatly if their masses differ widely.", "The conductivity is a mean over directions, for the perfect lattice as it is at 0 K, whether or not that survives to this temperature.", "The force constants were fitted to the forces in 80 randomly displaced supercells, with Born charges found by perturbation theory with r²SCAN.", "The strongest bonds set the cubic forces' share, which says little of a loosely held atom.", "The carriers' medians are weighted by the heat that each mode carries, and that of the free path needn't be the product of the other two. These medians follow whichever modes still carry the heat, so more scattering can raise them.", "Branches are counted from the lowest at each wavevector.", "The phonons' mesh has 726 wavevectors, and a listed mode's share of the heat is that of all its equivalent wavevectors together. The modes nearest Γ also stand for the longer waves that the mesh misses, so their shares, and those of the lowest frequencies, depend on the mesh.", "Tunnelling between branches is in the conductivity, and is left out of the shares of the heat and of the medians.", "An element's sites are numbered in the order in which the structure lists them.", "Wavevectors q are in the reciprocal axes of the conventional cell.", "The remaining notes are on the crystal's structure and ground state.", "The gap in r²SCAN+rVV10 is typically 20 to 30% too narrow, by our tests."], "caution": "Some of these results are doubtful; see the notes after them.", "structure": {"cell": {"a": 4.927, "c": 24.814}, "sites": [["Ba", "2a", 0, 0, 0], ["Ba", "4e", 0, 0, 0.1758], ["Sc", "4e", 0, 0, 0.3971], ["S", "4e", 0, 0, 0.301], ["S", "8g", 0, 0.5, 0.0826]], "relaxed_in": "r²SCAN+rVV10", "starting_structure": "a calculated one from the Alexandria database"}, "values": {"conductivity_W_per_m_K": 2.1, "conductivity_by_axis_W_per_m_K": {"a": 2.5, "b": 2.5, "c": 1.3}, "isotopically_pure_conductivity_W_per_m_K": 2.1, "conductivity_in_100_nm_grains_W_per_m_K": 1.7, "conductivity_by_axis_within_one_100_nm_grain_W_per_m_K": {"a": 2.2, "b": 2.2, "c": 0.82}, "frequency_below_which_heat_is_carried_in_100_nm_grains_cm-1": {"50%": 159, "90%": 297}, "percent_of_heat_by_the_lowest_three_branches_in_100_nm_grains": 32, "lattice_thermal_diffusivity_mm2_per_s": 1.5, "isochoric_heat_capacity_MJ_per_m3_K": 1.4, "heat_carriers": {"median_free_path_nm": 6.0, "median_speed_km_per_s": 2.5, "median_lifetime_ps": 1.9, "percent_of_heat_capacity_that_carries_half_the_heat": 3.2}, "frequency_below_which_heat_is_carried_cm-1": {"50%": 81, "90%": 281}, "percent_of_heat_by_frequency_cm-1": {"0 to 50": 42, "50 to 100": 10, "100 to 150": 4, "150 to 200": 11, "200 to 250": 14, "250 to 300": 12, "300 to 350": 3, "over 350": 4}, "percent_of_heat_by_branch": {"1": 15, "2": 15, "3": 13, "4": 3, "5": 3, "6": 0, "7 to 33": 51}, "modes_that_carry_the_most_heat": [{"branch": 3, "at": "q = (0, 0, 1/3)", "equivalent_wavevectors": 2, "frequency_cm-1": 22, "speed_km_per_s": 4.8, "lifetime_ps": 68, "percent_of_heat": 4.1}, {"branch": 3, "at": "q = (1/11, 0, 1/3)", "equivalent_wavevectors": 8, "frequency_cm-1": 34, "speed_km_per_s": 4.2, "lifetime_ps": 15, "percent_of_heat": 3.5}, {"branch": 2, "at": "q = (1/11, 0, 1/3)", "equivalent_wavevectors": 8, "frequency_cm-1": 22, "speed_km_per_s": 2.8, "lifetime_ps": 22, "percent_of_heat": 2.4}, {"branch": 2, "at": "q = (1/11, 0, 0)", "equivalent_wavevectors": 4, "frequency_cm-1": 19, "speed_km_per_s": 3.0, "lifetime_ps": 29, "percent_of_heat": 2.2}, {"branch": 3, "at": "q = (1/11, 0, 0)", "equivalent_wavevectors": 4, "frequency_cm-1": 29, "speed_km_per_s": 4.3, "lifetime_ps": 14, "percent_of_heat": 2.2}, {"branch": 1, "at": "q = (1/11, 0, 0)", "equivalent_wavevectors": 4, "frequency_cm-1": 14, "speed_km_per_s": 2.3, "lifetime_ps": 42, "percent_of_heat": 1.9}, {"branch": 1, "at": "q = (1/11, 0, 1/3)", "equivalent_wavevectors": 8, "frequency_cm-1": 20, "speed_km_per_s": 2.6, "lifetime_ps": 21, "percent_of_heat": 1.9}, {"branch": 2, "at": "q = (0, 0, 1/3)", "equivalent_wavevectors": 2, "frequency_cm-1": 10, "speed_km_per_s": 2.2, "lifetime_ps": 130, "percent_of_heat": 1.6}], "heat_capacity_weighted_anharmonic_linewidth_percent_of_frequency": 4.2, "that_linewidth_without_four_phonon_scattering_percent": 2.7, "cubic_forces_at_classical_thermal_displacements_percent_of_harmonic": 18, "four_phonon_percent_of_heat_carrying_phonons_scattering": 12, "tunnelling_percent_of_conductivity": 10}, "ground_state": {"method": "r²SCAN+rVV10", "program": "dft", "energy_above_hull_meV_per_atom": 55, "magnetic_order": "none"}, "notes_on_the_results": {"notes": ["The conductivity would be 15% higher without four-phonon scattering, and 1% lower in the relaxation-time approximation.", "Our own correction for the longest sound waves, which phono3py's mesh samples poorly, gives 8% of the conductivity.", "The grains' walls are taken to scatter every phonon. The conductivity in grains includes 0.21 W/(m K) of tunnelling, which was calculated again with the walls' scattering added to the modes' widths. The values by axis within one grain include tunnelling.", "Tunnelling isn't calculated again for the mean values without four-phonon scattering and with one isotope of each element, but is held at 0.21 W/(m K).", "By the fitted force constants, the lowest optical mode at Γ is 45 cm⁻¹, moving the atoms mostly perpendicular to c, with 76% of its kinetic energy on Ba (76% on Ba2), 13% on S and 11% on Sc; and the lowest mode of the waves that double the cell, at the zone-boundary point q = (0, 0, 1), is 25 cm⁻¹, moving the atoms mostly perpendicular to c, with 64% of its kinetic energy on Ba (38% on Ba2 and 26% on Ba1), 24% on S (20% on S2) and 12% on Sc. Under 40 cm⁻¹ the fit can be off by tens of cm⁻¹, and can hide a weak instability. A mode can be low because its atoms are heavy, so these shares needn't show which atom is held most loosely.", "At 300 K its phonons are strongly damped. Heat then also shifts their frequencies, which is left out, and can change the value by a third or more.", "A separate calculation of its harmonic spectrum, by frozen waves, found no imaginary mode at its own wavevectors.", "The remaining notes are on the crystal's structure and ground state.", "The crystal lies 55 meV per atom above another structure of this formula, one from our own calculations in space group R-3c."]}, "run_times": {"this_property": ["Drawing of randomly displaced supercells: 1 s on 4 vCPUs (AMD EPYC).", "r²SCAN+rVV10 single point, 84 runs: from 8 s (33 atoms, 12 k-points) to 28 s (55 atoms, 18 k-points) on 16 vCPUs (AMD EPYC), summing to 19 min.", "r²SCAN DFPT permittivity and Born charges with their ground state (11 atoms, 100 k-points, further k-points of its own for the field's response): 26 s on 16 vCPUs (AMD EPYC).", "phono3py and FourPhonon, phonon Boltzmann transport with three-phonon scattering and randomly sampled four-phonon processes, after a fit of force constants to given forces (11 atoms, 726 three-phonon q-points): 3.8 min on 16 vCPUs (AMD EPYC).", "Together these used 6.2 vCPU-hours."]}}